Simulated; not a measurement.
{"formula": "Sn4Se3S2", "space_group": "C2/m", "property": "surface energy and work function", "of": {"face": "(2 0 -1)", "termination": "Se, with Sn at 0.73 Å beneath it as cut"}, "method": {"name": "r²SCAN+rVV10 on a slab", "program": "dft", "known_error": "In our r²SCAN tests, work functions were 0.2 eV too low on average and up to 0.7 (37 faces of 16 crystals), and five elements' mean surface energies within 21% of measurement; compounds' are untested."}, "notes": ["The surface stress is rough: in our test on one face of a metal, it went from 0.8 to 1.9 N/m with the mesh and the thickness.", "The cut breaks 11.2 Sn–Se (2.82 Å) bonds per nm², for the two new faces together.", "The slab is bare and stoichiometric. A learned potential (PET-OMat) chose its cut and starting positions, from which r²SCAN+rVV10 relaxed it, with its middle held. A reconstruction may have been missed, and no other thickness was tried.", "The values leave out spin–orbit coupling."], "caution": "Some of these results are doubtful; see the notes after them.", "structure": {"cell": {"a": 13.532, "b": 4.088, "c": 10.129, "beta": 121.91}, "sites": [["Sn", "4i", 0.2089, 0, 0.3165], ["Sn", "4i", 0.4007, 0, 0.1071], ["Se", "2a", 0, 0, 0], ["Se", "4i", 0.19, 0, 0.795], ["S", "4i", 0.3863, 0, 0.6133]], "relaxed_in": "r²SCAN+rVV10", "starting_structure": "a calculated one from the Alexandria database", "slab": {"atoms": 18, "thickness_A": 13.4, "surface_cell": {"a": 4.09, "b": 8.95, "gamma": 76.8}}}, "values": {"surface_energy_J_per_m2": 0.29, "work_function_eV": 4.61, "tensile_surface_stress_averaged_over_directions_N_per_m": 0.7, "outer_atoms_move_out_from_slab_middle_A": {"Se": -0.23}}, "ground_state": {"method": "r²SCAN+rVV10", "program": "dft", "energy_above_hull_meV_per_atom": 73, "magnetic_order": "none"}, "notes_on_the_results": {"notes": ["The atoms of so soft a crystal can stay where the learned potential left them, with forces under the limit, so the outer atoms' moves are unsure.", "Another cut of this face gives 0.27 J/m², as the mean of its two sides.", "Another cut of this face gives 0.3 J/m², as the mean of its two sides."]}, "run_times": {"this_property": ["The learned potential PET-OMat, first guess at the structure, which DFT may not use (9 atoms): 8 s on 4 vCPUs (AMD EPYC).", "The learned potential PET-OMat, screening and relaxations of candidate slabs, 4 runs (at most 112 atoms): from 36 s (1 face) to 8.6 min (18 faces) on 16 vCPUs, summing to 12 min.", "r²SCAN+rVV10 relaxation in a fixed cell, 5 runs (cell with vacuum): from 38 s (18 atoms, 45 k-points, 6 steps) to 2.3 min (36 atoms, 20 k-points, 17 steps) on 16 vCPUs, summing to 8.4 min.", "r²SCAN+rVV10 single point, 9 runs: from 31 s (9 atoms, 980 k-points) to 4.3 min (18 atoms, 560 k-points) on 16 vCPUs, summing to 11 min.", "r²SCAN+rVV10 single point with band energies (36 atoms, 42 k-points, bands at 17 k-points, cell with vacuum): 91 s on 16 vCPUs (AMD EPYC).", "Together these used 8.8 vCPU-hours.", "These runs were for 5 cuts of its faces together."]}}